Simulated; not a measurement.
{"title": "Si₃H₈(g) → Si₂H₅* + SiH₃*, at neighbouring atoms of two dimers in one row (bare Si and bare Ge) on otherwise H-covered Si(001)-2×1", "sort": "dissociative adsorption", "process": "epitaxy on Si from the vapour, or its doping, pretreatment or contamination", "equation": "Si₃H₈(g) → Si₂H₅* + SiH₃*", "surface": "H-covered Si(001)-2×1: rows of dimers, eight to a cell. Each dangling bond bears H, except at the reacting site. The site is neighbouring atoms of two dimers in one row (Si and Ge), which are bare. What it costs to uncover a site isn't counted. In the equation, * marks a group on the surface.", "molecules": ["trisilane"], "series": [{"series": "dissociative adsorption, as the reaction changes (crystal: Si; face: (001)-2×1; cover of the other sites: H; at neighbouring atoms of two dimers in one row (bare Si and bare Ge))", "what_changes": "the reaction", "here": "Si₃H₈(g) → Si₂H₅* + SiH₃*"}, {"series": "dissociative adsorption, as the site changes (reaction: Si₃H₈(g) → Si₂H₅* + SiH₃*; crystal: Si; face: (001)-2×1; cover of the other sites: H; site's atoms: Si and Ge)", "what_changes": "the site", "here": "at neighbouring atoms of two dimers in one row (bare Si and bare Ge)"}, {"series": "dissociative adsorption, as the site's atoms change (reaction: Si₃H₈(g) → Si₂H₅* + SiH₃*; crystal: Si; face: (001)-2×1; cover of the other sites: H; site: neighbouring atoms of two dimers in one row)", "what_changes": "the site's atoms", "here": "at neighbouring atoms of two dimers in one row (bare Si and bare Ge)"}], "method": {"slab": "The slab has 7 atomic layers, and was built at the bulk's r²SCAN+rVV10 lattice constants. Its lowest two layers are held, as is the underside's ending of H. The top's reconstruction and cover were chosen, and weren't tested against others. For this record DFT relaxed all but the 64 held atoms of the slab's 158 (GeSi₁₁₁H₄₆), in a periodic cell of 15.37 by 15.37 Å at 90° (2.36 nm²) that is 27.5 Å high.", "dft": "Plane-wave PAW DFT in our DFT code, with a cutoff of 510 eV (around which the plane waves fade out), the single k-point (0.25, 0.25), Gaussian smearing of 0.02 eV and a dipole correction. Each gas is one molecule in a box, at the same cutoff. Structures were converged on r²SCAN+rVV10's own forces, to 0.03 eV/Å unless a doubt says otherwise, by our optimiser, in which a learned potential only chooses the next point. Each energy is then a single point with a search for lower electronic states, magnetic ones included. The values in HSE06-D3(BJ), rev-vdW-DF2 and RPBE are such single points on r²SCAN+rVV10's structures, and not those methods' own minima or saddles. RPBE has no dispersion term, so can put a state that dispersion binds, as it does a large adsorbed molecule, far too high.", "search": "Paths were searched with the potential PET-MAD (PET-MAD-S 1.6, learned from r²SCAN without spin), with D3(BJ) added. From 2 choices of reacting atoms it relaxed 112 poses with the bonds half made, tried to climb from 21 of them to saddles, and drove the bonds from 10 other starts, and found 8 paths, repeats included. The choices were of these sorts: Si₂H₅ goes to the Si atom and SiH₃ to the Ge atom; Si₂H₅ goes to the Ge atom and SiH₃ to the Si atom. DFT puts this surface lowest with opposed spins on its two bare atoms, but the potential knows no spin and searched on the closed shell's structure, so a radical's route could have been missed. 4 of the lowest paths were then tried in DFT. The record gives one that runs downhill from the gas if there is one, and otherwise the lowest, preferring those without side reactions. Each saddle has a negative curvature in DFT, and was followed down on both sides. A lower path, or another reaction altogether, may exist. Any barrier between the gas and the path's start wasn't searched for in DFT.", "zero_point_terms": "They are harmonic, from the vibrations of 20 atoms at and around the reacting bonds, with all the others held. Each is for r²SCAN+rVV10's own states, and needn't suit a method whose value is between others."}, "known_errors": ["This sort of step missed our check against measurements. Against 3 measured activation energies of hydrides' and HCl's sticking on Si(001) and Ge(001), with zero-point terms added and the lowest of our mechanisms for each, r²SCAN+rVV10 was off by 0.33 eV on average (98% of their mean size), and too low in each. On the same structures the error was 0.26 eV (77%) in HSE06-D3(BJ), 0.21 eV (62%) in rev-vdW-DF2, 0.19 eV (57%) in RPBE. An apparent activation energy of sticking is only a rough measure of the saddle's energy from the gas.", "In 94 random steps of this kind, a second search with two to four times the tries found a path more than 0.1 eV lower, or one with no barrier, in 6, where barriers averaged 1.0 eV. Six slower ones hadn't ended, and neither search can find a mechanism that wasn't among its routes.", "On our structures, mostly of non-metals, VASP's single points repeated 133 of r²SCAN+rVV10's barriers to 0.008 eV on average (1% of their mean size), and 159 reaction energies to 0.012 eV (1%). A finer k-mesh moved such values by under 0.01 eV on average (under 1%), and by 0.17 eV at most.", "Energies are electronic ones, extrapolated to no smearing, with no zero-point, thermal or entropy terms and no spin–orbit coupling. They hold for this slab and coverage, and the slab's size wasn't varied for this case."], "doubts": ["Some of these results are doubtful; see the notes after them."], "reacting_bonds": {"site_and_mechanism": "Si₂H₅ goes to the Si atom and SiH₃ to the Ge atom", "bonds_to_form": ["Si159–Si11", "Si160–Ge15"], "bonds_to_break": ["Si159–Si160"]}, "outcome": "One saddle was found on the path.", "values": [{"quantity": "barrier", "definition": "The energy of the saddle less that of the adsorbed complex. The path itself starts 0.24 eV above the latter, and no barrier between those two was calculated.", "eV": {"r²SCAN+rVV10": 0.31, "HSE06-D3(BJ)": 0.37, "rev-vdW-DF2": 0.33, "RPBE": 0.41}, "agreement": "The slab's 3 methods with dispersion span 0.06 eV, or 19% of r²SCAN+rVV10's value.", "zero_point_term_to_add_eV": {"r²SCAN+rVV10": 0.01}}, {"quantity": "saddle's energy from the gas", "definition": "The energy of the saddle less that of the reactants apart. It's negative where the saddle lies below the gas's level.", "eV": {"r²SCAN+rVV10": -0.33, "HSE06-D3(BJ)": -0.52, "rev-vdW-DF2": -0.5, "RPBE": 0.47}, "agreement": "The slab's 3 methods with dispersion agree on the sign, and span 0.19 eV, or 58% of r²SCAN+rVV10's value. RPBE, without dispersion, has the opposite sign to r²SCAN+rVV10.", "zero_point_term_to_add_eV": {"r²SCAN+rVV10": 0.02}}, {"quantity": "reverse barrier", "definition": "The energy of the saddle less that of the path's end.", "eV": {"r²SCAN+rVV10": 2.21, "HSE06-D3(BJ)": 2.31, "rev-vdW-DF2": 1.98, "RPBE": 2.04}, "agreement": "The slab's 3 methods with dispersion span 0.33 eV, or 15% of r²SCAN+rVV10's value.", "zero_point_term_to_add_eV": {"r²SCAN+rVV10": -0.03}}, {"quantity": "largest rise", "definition": "Each method's own largest rise from one state to a later one, between the reactants and the products, among the states that it calculated. In r²SCAN+rVV10 it's from the adsorbed complex to the saddle.", "eV": {"r²SCAN+rVV10": 0.31, "HSE06-D3(BJ)": 0.37, "rev-vdW-DF2": 0.33, "RPBE": 0.47}, "agreement": "The slab's 3 methods with dispersion span 0.06 eV, or 19% of r²SCAN+rVV10's value.", "zero_point_term_to_add_eV": {"r²SCAN+rVV10": 0.01}}, {"quantity": "adsorption energy", "definition": "The energy of the adsorbed complex less that of the reactants apart. It's negative where the gas binds, before it reacts. Only places near the reacting sites were searched.", "eV": {"r²SCAN+rVV10": -0.64, "HSE06-D3(BJ)": -0.89, "rev-vdW-DF2": -0.83, "RPBE": 0.06}, "agreement": "The slab's 3 methods with dispersion agree on the sign, and span 0.25 eV, or 39% of r²SCAN+rVV10's value. RPBE, without dispersion, has the opposite sign to r²SCAN+rVV10.", "zero_point_term_to_add_eV": {"r²SCAN+rVV10": 0.02}}, {"quantity": "reaction energy", "definition": "The energy of the path's end less that of the reactants apart. It's negative where the step releases energy. The product is the minimum in which this path ends, and may not be the lowest.", "eV": {"r²SCAN+rVV10": -2.54, "HSE06-D3(BJ)": -2.83, "rev-vdW-DF2": -2.48, "RPBE": -1.57}, "agreement": "The slab's 3 methods with dispersion agree on the sign, and span 0.35 eV, or 14% of r²SCAN+rVV10's value. RPBE, without dispersion, has the same sign as r²SCAN+rVV10.", "zero_point_term_to_add_eV": {"r²SCAN+rVV10": 0.06}}, {"quantity": "reaction energy to the lowest product found", "definition": "The same equation's energy, to the lowest product of a separate search over sites and conformers, which a learned potential proposed and DFT relaxed. No path to that product was calculated. This case's series take this value. Its route or site, before it relaxed: Si₂H₅ goes to the Ge atom and SiH₃ to the Si atom. In it Si11 is bonded to Si160, Si27, Si23 and Si12; Ge15 is bonded to Si159, Si31, Si27 and Si16; Si159 is bonded to H169, H168, Si164 and Ge15; Si160 is bonded to H163, H162, H161 and Si11.", "eV": {"r²SCAN+rVV10": -2.67, "HSE06-D3(BJ)": -2.95, "rev-vdW-DF2": -2.63, "RPBE": -1.84}, "agreement": "The slab's 3 methods with dispersion agree on the sign, and span 0.32 eV, or 12% of r²SCAN+rVV10's value. RPBE, without dispersion, has the same sign as r²SCAN+rVV10."}], "rate_constants": {"about": "log₁₀ of rates in s⁻¹ over one saddle at one site, by harmonic transition-state theory. Each takes its method's energies, and r²SCAN+rVV10's quantum vibrations of the atoms that the zero-point terms cover, with those under 50 cm⁻¹ raised to that. The spread is that of the methods with dispersion. It isn't the whole error, since tunnelling, other paths, anharmonic motion and the other atoms' entropy are left out. None is given where a barrier is too low for the theory, or from a molecule that the method binds by under 3kT. They haven't been checked against measurements, and aren't rates of growth or etching.", "tables": [{"of": "From the gas over the saddle. It's for a free site and an ideal gas at 1 Torr, and holds while adsorbed molecules mostly desorb again. None is given where they would mostly fill the site.", "rates": [{"celsius": 400, "log10_per_second": {"r²SCAN+rVV10": 2.2, "HSE06-D3(BJ)": 3.6, "rev-vdW-DF2": 3.4, "RPBE": -3.8}, "spread_in_decades": 1.4}, {"celsius": 600, "log10_per_second": {"r²SCAN+rVV10": 1.8, "HSE06-D3(BJ)": 2.9, "rev-vdW-DF2": 2.8, "RPBE": -2.8}, "spread_in_decades": 1.1}, {"celsius": 800, "log10_per_second": {"r²SCAN+rVV10": 1.6, "HSE06-D3(BJ)": 2.5, "rev-vdW-DF2": 2.4, "RPBE": -2.1}, "spread_in_decades": 0.9}, {"celsius": 1000, "log10_per_second": {"r²SCAN+rVV10": 1.5, "HSE06-D3(BJ)": 2.3, "rev-vdW-DF2": 2.2, "RPBE": -1.6}, "spread_in_decades": 0.8}]}, {"of": "From the adsorbed complex over the saddle. The molecule can desorb instead, so this doesn't rank gases by how readily they react.", "rates": [{"celsius": 400, "log10_per_second": {"r²SCAN+rVV10": 9.7, "HSE06-D3(BJ)": 9.2, "rev-vdW-DF2": 9.5, "RPBE": null}, "spread_in_decades": 0.5}, {"celsius": 600, "log10_per_second": {"r²SCAN+rVV10": 10.2, "HSE06-D3(BJ)": 9.8, "rev-vdW-DF2": 10.1, "RPBE": null}, "spread_in_decades": 0.4}, {"celsius": 800, "log10_per_second": {"r²SCAN+rVV10": 10.6, "HSE06-D3(BJ)": 10.3, "rev-vdW-DF2": 10.5, "RPBE": null}, "spread_in_decades": 0.3}, {"celsius": 1000, "log10_per_second": {"r²SCAN+rVV10": 10.8, "HSE06-D3(BJ)": 10.5, "rev-vdW-DF2": 10.7, "RPBE": null}, "spread_in_decades": 0.3}]}, {"of": "Backwards from the path's end over the saddle.", "rates": [{"celsius": 400, "log10_per_second": {"r²SCAN+rVV10": -3.8, "HSE06-D3(BJ)": -4.6, "rev-vdW-DF2": -2.1, "RPBE": -2.5}, "spread_in_decades": 2.5}, {"celsius": 600, "log10_per_second": {"r²SCAN+rVV10": 0.0, "HSE06-D3(BJ)": -0.6, "rev-vdW-DF2": 1.3, "RPBE": 1.0}, "spread_in_decades": 1.9}, {"celsius": 800, "log10_per_second": {"r²SCAN+rVV10": 2.4, "HSE06-D3(BJ)": 1.9, "rev-vdW-DF2": 3.4, "RPBE": 3.1}, "spread_in_decades": 1.5}, {"celsius": 1000, "log10_per_second": {"r²SCAN+rVV10": 4.0, "HSE06-D3(BJ)": 3.6, "rev-vdW-DF2": 4.9, "RPBE": 4.6}, "spread_in_decades": 1.3}]}]}, "notes": ["HSE06-D3(BJ)'s values are less sure, since the program warned of the saddle (dispersion reference change)."], "states": {"about": "All of these are r²SCAN+rVV10's, unless a key names another method. An atom's number is its place in the cell, and a bonded neighbour is any atom within about 1.3 times the sum of the covalent radii, which at a saddle can be a mere contact. Energies count from the surface before the step, with any arriving gas far away. An imaginary wavenumber is from DFT's curvature along a direction that the optimiser's model gave, so its size is a lower limit. Stiff vibrations are the harmonic ones above 1300 cm⁻¹, of the atoms around the reacting bonds alone. Bader's charges are left out where their basins were doubtful, and on a slab with covalent bonds between like atoms, where their signs can mislead. Löwdin's are on another scale, and are too positive by the electrons that their orbitals miss, as their mean shows. Atoms' moments are Hirshfeld's. A slab's gap and edges are those of the whole thin slab at its k-points, surface states and underside included, so they aren't the material's own. Those points omit Γ, so they can overstate even the slab's gap, and serve only to compare states. Where a molecule has no bound empty level, its LUMO is a state of its box. The dipole is the whole cell's, and is positive where its positive end is on top.", "in_order": [{"state": "the surface before the step", "is": "a minimum", "stiff_vibrations_per_cm": [2157, 2160], "bonded_neighbours_Å": {"Si11": "Si27 2.33, Si23 2.33, Si12 2.40", "Ge15": "Si31 2.39, Si27 2.39, Si16 2.46"}, "loewdin_charges_e": {"Si11": 0.03, "Ge15": -0.05, "mean of all atoms": 0.04}, "moments_muB": {"cell": 0.0, "Si11": 0.56, "Ge15": -0.52}, "gap_eV": {"r²SCAN+rVV10": 1.06, "HSE06-D3(BJ)": 1.41}, "band_edges_from_the_vacuum_eV": {"r²SCAN+rVV10": {"highest_filled": -5.13, "lowest_empty": -4.07}, "HSE06-D3(BJ)": {"highest_filled": -5.3, "lowest_empty": -3.88}}, "dipole_e_Å": 0.19}, {"state": "the arriving gas", "is": "a molecule of Si₃H₈", "lengths_Å": {"Si159–Si160": 2.34}, "stiff_vibrations_per_cm": [2191, 2198, 2209, 2213, 2217, 2218, 2220, 2222], "bonded_neighbours_Å": {"Si159": "H169 1.49, H168 1.49, Si160 2.34, Si164 2.34", "Si160": "H161 1.48, H163 1.49, H162 1.49, Si159 2.34"}, "loewdin_charges_e": {"Si159": 0.24, "Si160": 0.4, "mean of all atoms": 0.05}, "homo_lumo_gap_eV": {"r²SCAN+rVV10": 6.35, "HSE06-D3(BJ)": 6.88}}, {"state": "the adsorbed complex", "is": "a minimum off the path, the lowest that was found with the gas whole, which may lie at another site", "energy_eV": -0.64, "lengths_Å": {"Si159–Si160": 2.35, "H169–Si11": 1.74, "Si159–Si11": 3.05}, "bonded_neighbours_Å": {"Si11": "H169 1.74, Si27 2.32, Si23 2.33, Si12 2.40", "Si159": "H168 1.48, H169 1.58, Si164 2.34, Si160 2.35", "Si160": "H162 1.48, H161 1.48, H163 1.49, Si159 2.35", "H169": "Si159 1.58, Si11 1.74"}, "loewdin_charges_e": {"Si11": 0.23, "Si159": 0.33, "Si160": 0.42, "H169": -0.07, "mean of all atoms": 0.04}, "gap_eV": {"r²SCAN+rVV10": 1.22, "HSE06-D3(BJ)": 1.61}, "dipole_e_Å": 0.58, "other_bonds_since_the_reactants": "Si11–H169 formed"}, {"state": "the path's start", "is": "a minimum", "energy_eV": -0.39, "lengths_Å": {"Si159–Si11": 3.68, "Si160–Ge15": 3.65, "Si159–Si160": 2.34}}, {"state": "the saddle", "is": "a saddle", "energy_eV": -0.33, "lengths_Å": {"Si159–Si11": 2.75, "Si160–Ge15": 3.2, "Si159–Si160": 2.38}, "angles_deg": {"Si160–Si159–Si11": 83, "Si159–Si160–Ge15": 82}, "imaginary_wavenumber_per_cm": 39, "bonded_neighbours_Å": {"Si11": "Si27 2.32, Si23 2.35, Si12 2.41, Si159 2.75", "Ge15": "Si27 2.40, Si31 2.44, Si16 2.48", "Si159": "H168 1.49, H169 1.50, Si160 2.38, Si164 2.39, Si11 2.75", "Si160": "H161 1.48, H162 1.48, H163 1.50, Si159 2.38"}, "loewdin_charges_e": {"Si11": 0.1, "Ge15": -0.18, "Si159": 0.2, "Si160": 0.41, "mean of all atoms": 0.04}, "gap_eV": {"r²SCAN+rVV10": 0.96, "HSE06-D3(BJ)": 1.21}, "dipole_e_Å": 0.26}, {"state": "the path's end", "is": "a minimum", "energy_eV": -2.54, "lengths_Å": {"Si159–Si11": 2.36, "Si160–Ge15": 2.37, "Si159–Si160": 4.8}, "bonded_neighbours_Å": {"Si11": "Si27 2.36, Si23 2.36, Si159 2.36, Si12 2.42", "Ge15": "Si160 2.37, Si31 2.40, Si27 2.40, Si16 2.45", "Si159": "H169 1.49, H168 1.49, Si164 2.35, Si11 2.36", "Si160": "H162 1.48, H163 1.48, H161 1.49, Ge15 2.37"}, "loewdin_charges_e": {"Si11": 0.01, "Ge15": -0.11, "Si159": 0.24, "Si160": 0.43, "mean of all atoms": 0.04}, "gap_eV": {"r²SCAN+rVV10": 1.98, "HSE06-D3(BJ)": 2.43}, "dipole_e_Å": 0.23}]}, "structures": {"about": "Positions in Å of the reacting groups and the atoms that hold them, with the vacuum along +z. The slab is periodic in its plane, so two bonded atoms may be printed a cell apart. The minima and saddles are r²SCAN+rVV10's.", "the path's start": "Si11 8.51 7.75 14.62; Si12 10.88 7.69 14.94; Ge15 8.31 11.58 15.30; Si16 10.79 11.55 15.03; Si23 7.77 5.73 13.73; Si27 7.75 9.76 13.82; Si31 7.81 13.43 13.79; Si159 6.21 8.71 17.32; Si160 8.35 9.25 18.11; H161 9.37 9.43 17.04; H162 8.31 10.46 18.96; H163 8.79 8.11 18.96; Si164 4.71 9.30 19.03; H165 3.30 8.99 18.67; H166 5.06 8.56 20.27; H167 4.84 10.75 19.30; H168 5.83 9.44 16.08; H169 6.13 7.25 17.05", "the saddle": "Si11 8.43 7.76 14.83; Si12 10.83 7.68 14.97; Ge15 8.34 11.47 15.18; Si16 10.82 11.55 15.00; Si23 7.77 5.76 13.78; Si27 7.82 9.68 13.68; Si31 7.79 13.42 13.82; Si159 6.75 8.58 16.84; Si160 8.75 9.54 17.70; H161 9.99 9.66 16.91; H162 8.50 10.71 18.57; H163 8.96 8.38 18.62; Si164 5.62 9.46 18.75; H165 4.24 8.89 18.80; H166 6.33 9.12 20.01; H167 5.54 10.94 18.60; H168 5.91 9.17 15.76; H169 6.50 7.12 17.06", "the path's end": "Si11 8.36 7.66 15.03; Si12 10.78 7.68 15.01; Ge15 8.40 11.55 15.03; Si16 10.85 11.53 14.97; Si23 7.81 5.76 13.73; Si27 7.77 9.59 13.81; Si31 7.80 13.48 13.74; Si159 7.28 7.17 17.07; Si160 7.95 11.91 17.33; H161 8.81 13.05 17.74; H162 6.53 12.24 17.62; H163 8.36 10.71 18.11; Si164 5.93 8.77 18.12; H165 4.71 8.09 18.63; H166 6.61 9.42 19.26; H167 5.50 9.82 17.15; H168 6.35 6.05 16.72; H169 8.26 6.62 18.04"}, "notes_on_the_results": {"doubts": ["Another proposed path, which might be lower, came to nothing in DFT. It reacted in another way first."]}, "run_times": ["relaxations with the learned potential PET-MAD and D3(BJ) (158 atoms): 27 s on 8 vCPUs (Intel Xeon).", "r²SCAN+rVV10 relaxation in our DFT code, with the learned potential PET-MAD choosing the steps, 12 runs (158 to 169 atoms): 55 to 621 s each on 16 vCPUs (AMD EPYC, Intel Xeon).", "r²SCAN+rVV10 single point in our DFT code, with a search for lower electronic states, 14 runs (158 to 169 atoms): 134 to 701 s each on 16 vCPUs (AMD EPYC, Intel Xeon).", "search for the step's paths with the learned potential PET-MAD and D3(BJ) (169 atoms): 3,650 s on 16 vCPUs (Intel Xeon).", "r²SCAN+rVV10 relaxation of a molecule in our DFT code, with the learned potential PET-MAD choosing the steps (11 atoms): 22 s on 8 vCPUs (AMD EPYC).", "r²SCAN+rVV10 single point of a molecule in our DFT code, with a search for lower electronic states (11 atoms): 31 s on 8 vCPUs (AMD EPYC).", "r²SCAN+rVV10 search for saddles and their ends in our DFT code, with the learned potential PET-MAD choosing the steps (169 atoms): 15,588 s on 16 vCPUs (Intel Xeon).", "search for the lowest product with the learned potential PET-MAD and D3(BJ) (169 atoms): 479 s on 16 vCPUs (Intel Xeon).", "rev-vdW-DF2 single point in our DFT code, with a search for lower electronic states, 2 runs (158 to 169 atoms): 75 to 228 s each on 16 vCPUs (AMD EPYC).", "RPBE single point in our DFT code, with a search for lower electronic states, 2 runs (158 to 169 atoms): 109 to 155 s each on 16 vCPUs (AMD EPYC).", "HSE06-D3(BJ) single point in our DFT code, with a search for lower electronic states (169 atoms): 29 s on one H100.", "ωB97M-V single point in our DFT code, with a search for lower electronic states (169 atoms): 71 s on one H100.", "rev-vdW-DF2 single point of a molecule in our DFT code, with a search for lower electronic states (11 atoms): 13 s on 8 vCPUs (AMD EPYC).", "RPBE single point of a molecule in our DFT code, with a search for lower electronic states (11 atoms): 8 s on 8 vCPUs (AMD EPYC).", "HSE06-D3(BJ) single point of a molecule in our DFT code, with a search for lower electronic states (11 atoms): 28 s on 8 vCPUs (AMD EPYC).", "HSE06-D3(BJ) single point in our DFT code, with a search for lower electronic states (158 atoms): 840 s on 16 vCPUs (Intel Xeon).", "rev-vdW-DF2 single points on 3 structures in our DFT code, with a search for lower electronic states (169 atoms): 388 s on 16 vCPUs (Intel Xeon).", "RPBE single points on 3 structures in our DFT code, with a search for lower electronic states (169 atoms): 584 s on 16 vCPUs (Intel Xeon).", "HSE06-D3(BJ) single points on 3 structures in our DFT code, with a search for lower electronic states (169 atoms): 2,223 s on 16 vCPUs (AMD EPYC).", "r²SCAN+rVV10 force constants by finite differences in our DFT code, 4 runs (158 to 169 atoms): 1,579 to 3,485 s each on 16 vCPUs (AMD EPYC, Intel Xeon).", "r²SCAN+rVV10 force constants by finite differences in our DFT code (11 atoms): 328 s on 8 vCPUs (AMD EPYC)."]}